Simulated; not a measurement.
{"formula": "FeGa3", "space_group": "P4_2/mnm", "property": "the band gap in the modified Becke–Johnson potential, a semilocal stand-in for a hybrid", "method": {"name": "the mBJ potential, starting from the crystal as relaxed in r²SCAN", "program": "VASP 6.6.1", "run_in": "mBJ", "in_general": "Tran and Blaha's potential (2009) is made for gaps. It is self-consistent on the ground state's structure and magnetic order, without spin–orbit coupling. In our tests against measured gaps, it erred by 0.2 eV without bias for 29 common s–p semiconductors, where r²SCAN was 0.55 too low. mBJ averaged 0.7 too low for wide-gap insulators, 0.4 for empty d shells and 1.3 for copper(I). Open d shells can be far off. VASP gives the potential and its levels, and our own scripts find the band edges.", "caveats": ["The authors of mBJ fitted its two parameters to the measured band gaps of 23 solids, and this crystal may have been among them."]}, "values": {"band_gap_in_mBJ_in_eV": 0.57, "excess_of_the_least_direct_gap_over_the_band_gap_in_mBJ_in_eV": 0.41}, "structure": {"cell": {"a": 6.185, "c": 6.495}, "sites": [["Fe", "4f", 0.157, 0.157, 0], ["Ga", "4c", 0, 0.5, 0], ["Ga", "8j", 0.3447, 0.3447, 0.2637]], "relaxed_in": "r²SCAN", "starting_structure": "a measured one from the Crystallography Open Database"}, "notes_on_the_results": {"notes": ["Band gap in mBJ, by VASP, on the structure that r²SCAN gave: 0.57 eV, indirect, from a point near k = (0.5, 0.39, 0.5) to a point near k = (0, 0, 0.4). The least direct gap is 0.98 eV, at a point near k = (0.27, 0.27, 0.3). Here k is in the reciprocal axes of the conventional cell.", "The potential's strength c, which follows from the cell's mean of |∇ρ|/ρ, is 1.17. Becke and Johnson's own potential has c = 1.", "Band gap in r²SCAN itself, by our DFT code in the ground state: 0.61 eV, indirect, from A to a point near k = (0, 0, 0.39)."]}, "run_times": {"this_calculation": ["VASP, mBJ ground state and band-edge search (16 atoms, 5×5×5 k-mesh): 15 min on 16 vCPUs (AMD EPYC)."]}}